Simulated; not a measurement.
{"formula": "ZrSeS", "space_group": "P3m1", "property": "each d shell's own U and V, and the gap and moments with them", "method": {"name": "linear response for U and V, starting from the crystal as relaxed in r²SCAN+rVV10", "program": "dft", "settings": {"element": "Zr"}, "run_in": "PBEsol+U+V", "as_run": ["The DFT code calculated U and V by linear response in PBEsol, without spin and with no atom moved, and repeated that until they were self-consistent."], "by_quantity": ["band gap: PBEsol with its own U and V"], "in_general": "U, the repulsion within a d shell, and V, that with the ligands' p shells, come from their occupations' response to shifted levels, self-consistently in PBEsol, on the ground state's structure and magnetic order. A U belongs to its functional and orbitals, here the 2+ ions'. Gaps missed measured ones by 0.7 eV on average. A 3d oxide's valence top can be falsely O p, as in LiCoO₂. The DFT code calculates the states, their responses and each U and V. Our own scripts take means, gaps and orbitals' shares from its outputs, and the middle of any V that it gives only as a range.", "caveats": ["U and V are calculated, but the orbitals on which they act were chosen here partly for giving gaps nearer to some measured ones, perhaps including this crystal's.", "Real crystals have S and Se mixed at random. This is an ordered model, with S on one side of each layer and Se on the other."]}, "notes": ["The DFT code calculated U and V by linear response in PBEsol, without spin and with no atom moved, and repeated that until they were self-consistent."], "values": {"mean_U_by_linear_response_in_eV": 3.18, "mean_V_to_the_ligands_by_linear_response_in_eV": 0.47, "band_gap_by_PBEsol+U+V_in_eV": 1.21, "largest_moment_of_an_atom_by_PBEsol+U+V_in_μB": 0, "d_share_of_the_valence-band_top_by_PBEsol+U+V_in_%": 2}, "structure": {"cell": {"a": 3.731, "c": 6.029}, "sites": [["Zr", "1a", 0, 0, 0], ["Se", "1b", "1/3", "2/3", 0.2686], ["S", "1c", "2/3", "1/3", 0.7697]], "relaxed_in": "r²SCAN+rVV10", "starting_structure": "a calculated one from the Materials Project"}, "notes_on_the_results": {"notes": ["U: Zr 3.18 eV. V: Zr–S 0.51 eV at 2.56 Å; Zr–Se 0.42 eV at 2.69 Å.", "Raising the d levels of one Zr atom drives electrons out of its shell at 0.475 per eV with the potential held, and at 0.199 once the other electrons have responded. U is roughly the difference of those two rates' reciprocals.", "Occupations of the natural d orbitals, out of 1: Zr, 2.23 electrons, 0.35 × 2, 0.14 × 3 of each spin.", "Band gap: U and V give 1.21 eV, the same U alone gives 1.08 eV, and plain PBEsol gives 0.50 eV.", "Within 0.3 eV of the k-mesh's band edges, the valence band is 61% Se p and 35% S p, and the conduction band 78% Zr d, 9% S p and 3% Se p. Here d is counted on the 2+ ions' orbitals."]}, "run_times": {"this_calculation": ["PBEsol+U+V self-consistent Hubbard parameters by DFPT with ground states and bands (3 atoms, 24 k-points, 36-point q-mesh): 65 s on 4 vCPUs (AMD EPYC)."]}}